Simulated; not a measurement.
{"formula": "Rb2AgSnBr5", "space_group": "Cmc2_1", "property": "effective masses", "method": {"name": "r²SCAN+rVV10 without spin–orbit coupling or phonons, as the bare bands' conductivity masses, averaged over each edge's carriers at 300 K", "program": "The DFT code and BoltzTraP2 26.3.1", "known_error": "In our tests against HSE06 with spin–orbit coupling, r²SCAN's mean masses were 8% off for the electrons of 12 semiconductors and 13% off for the holes of nine, which were mostly too light."}, "notes": ["A carrier's mass is the harmonic mean over directions.", "The distance to the next band is the least at one k-point, among the states within 0.1 eV of the edge.", "Spin–orbit coupling on its heavy atoms can change the masses markedly.", "Coordinates of k are in the reciprocal axes of the conventional cell.", "The remaining notes are on the crystal's structure and ground state.", "r²SCAN+rVV10 puts Cu's and Ag's filled d levels too high, so such a compound's gap is typically 1 to 2 eV too narrow, and can close."], "caution": "Some of these results are doubtful; see the notes after them.", "values": {"electron_mass_mₑ": 0.74, "electron_masses_by_direction_mₑ": {"along a": 0.29, "along c": 1.6, "along b": 36}, "electron_density_of_states_mass_mₑ": 1.7, "effective_density_of_conduction_states_at_300_K_per_cm3": 5.5e+19, "conduction_bottom_at": "Γ", "distance_to_the_next_conduction_band_eV": 0.06, "hole_mass_mₑ": 1.4, "hole_masses_by_direction_mₑ": {"along b": 0.93, "along a": 1.4, "along c": 2.9}, "hole_density_of_states_mass_mₑ": 2.4, "effective_density_of_valence_states_at_300_K_per_cm3": 9.2e+19, "valence_top_at": "near k = (0.3, 0.99, 0)", "distance_to_the_next_valence_band_eV": 0.0}, "structure": {"cell": {"a": 4.485, "b": 19.133, "c": 13.789}, "sites": [["Rb", "4a", 0, 0.1111, 0], ["Rb", "4a", 0, 0.1288, 0.383], ["Ag", "4a", 0, 0.4871, 0.2286], ["Sn", "4a", 0, 0.2053, 0.6833], ["Br", "4a", 0, 0.0516, 0.6391], ["Br", "4a", 0, 0.2882, 0.0391], ["Br", "4a", 0, 0.3059, 0.3294], ["Br", "4a", 0, 0.36, 0.689], ["Br", "4a", 0, 0.4969, 0.9166]], "relaxed_in": "r²SCAN+rVV10", "starting_structure": "a calculated one from the Alexandria database"}, "ground_state": {"method": "r²SCAN+rVV10", "program": "dft", "energy_above_hull_meV_per_atom": 25, "magnetic_order": "none"}, "notes_on_the_results": {"notes": ["With spin–orbit coupling the conduction bottom is at a point near k = (0, 0.5, 0), so the electrons' masses may differ from these.", "The remaining notes are on the crystal's structure and ground state.", "The crystal's relaxation moved far from the starting structure."]}, "run_times": {"this_property": ["r²SCAN+rVV10 single point with band energies, 6 runs (18 atoms, 20 k-points): from 23 s (bands at 28 k-points) to 2.9 min (bands at 320 k-points) on 16 vCPUs (Intel Xeon), summing to 11 min.", "r²SCAN+rVV10 single point with band energies (18 atoms, 20 k-points, bands at 1 k-point): 34 s on 4 vCPUs (Intel Xeon).", "BoltzTraP2, band interpolation and Boltzmann transport (18 atoms, 9 bands, 552 irreducible k-points): 15 s on 4 vCPUs (AMD EPYC).", "Together these used 3.0 vCPU-hours."]}}